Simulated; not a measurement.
{"formula": "Ba2La2Mn4O11", "space_group": "Cmmm", "property": "band gap", "method": {"name": "HSE06, without phonons or spin–orbit coupling", "program": "dft", "known_error": "In our tests on 44 magnetic insulators of 3d metals, HSE06 missed the measured gap, mostly an edge of absorption, by 0.7 eV on average, and was usually too wide."}, "notes": ["Whether the gap is direct is judged in the zone of the magnetic cell, which is twice as large as the crystal's primitive cell and folds its bands.", "HSE06 can hold up moments and open a false gap in a compound that is really a metal, as many with one d electron or a mixed valence are.", "The remaining notes are on the crystal's structure and ground state.", "r²SCAN+U can choose the wrong magnetic order, or give one to a crystal that really has none."], "values": {"band_gap_eV": 1.56, "gap_type": "indirect", "least_direct_gap_eV": 2.44, "sizes_of_the_largest_moments_within_atomic_spheres_μB": {"Mn": 3.29}}, "structure": {"cell": {"a": 8.209, "b": 15.495, "c": 3.869}, "sites": [["Ba", "4e", 0.25, 0.25, 0], ["La", "4g", 0.2673, 0, 0], ["Mn", "4j", 0, 0.1195, 0.5], ["Mn", "4j", 0, 0.3748, 0.5], ["O", "2c", 0.5, 0, 0.5], ["O", "4i", 0, 0.0945, 0], ["O", "4i", 0, 0.3823, 0], ["O", "4j", 0, 0.2528, 0.5], ["O", "8q", 0.2307, 0.1072, 0.5]], "relaxed_in": "r²SCAN+U (U = 1.7 eV on Mn)", "starting_structure": "a calculated one from the Materials Project"}, "ground_state": {"method": "r²SCAN+U", "program": "dft", "energy_above_hull_meV_per_atom": 0, "band_gap_eV": 0.27, "magnetic_order": "antiferromagnetic"}, "run_times": {"this_property": ["HSE06 single point with band energies, 3 runs (38 atoms, 24 k-points, spin-polarised): from 94 s (bands at 5 k-points) to 3.0 min (bands at 21 k-points) on 32 vCPUs (AMD EPYC), summing to 7.2 min."]}}